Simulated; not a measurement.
{"formula": "Fe4Al11", "space_group": "P-1", "property": "magnetic ground state among collinear orders", "method": {"name": "r²SCAN", "program": "dft", "known_error": "On metals of V to Ni other than oxides and halides in our tests, it told rightly whether a magnet has a net moment or is an antiferromagnet in 82 of 96, made strong magnets' net moments 14% too large on average, and gave moments to 13 of 22 that have no magnetic order. Its competing phases and elements may have used one too. Put on one zero, their energies agreed within 0.13 meV per atom in nine of ten, but about one magnetic run in fifty ended in another state."}, "notes": ["The moments are spins alone, and a site's is that within a sphere whose radius is about 0.4 of its atom's shortest bond.", "A label such as Fe1 counts that element's sites, in the structure's order.", "The polarisation is averaged over about 0.1 eV.", "Moments that are too large can reverse the polarisation's sign, as they do in iron.", "r²SCAN puts the magnetic metals Cr, Fe and Co too low in energy beside many of their compounds, so one that has been made can seem unstable, most of all where that element is among its competing phases.", "In our tests r²SCAN made most magnetic metals' net moments too large, a few by over half. A weak moment can be several times too large, and even a large one may not be real."], "caution": "Some of these results are doubtful; see the notes after them.", "values": {"magnetic_order": "ferromagnetic", "kind_of_order_is_decided_in_this_method": false, "net_moment_μB_per_formula_unit": 3.03, "magnetisation_T": 0.17, "site_moments_μB": {"Fe1": 1.23, "Fe2": 0.79, "Al3": -0.05, "Al4": -0.04, "Al5": -0.05, "Al6": -0.04}, "spin_polarisation_at_fermi_level_percent": 73, "list_of_orders": [{"order": "parallel spins", "energy_meV_per_magnetic_atom": 0}, {"order": "spins opposed in all of the Fe1–Fe1 pairs at 3.04 Å, none of the Fe2–Fe2 pairs at 3.15 Å, none of the Fe1–Fe2 pairs at 3.17 Å and none of the Fe1–Fe1 pairs at 3.33 Å (1.0 to 1.5 μB on Fe)", "energy_meV_per_magnetic_atom": 4.6}, {"order": "spins opposed in none of the Fe1–Fe1 pairs at 3.04 Å, all of the Fe2–Fe2 pairs at 3.15 Å, none of the Fe1–Fe2 pairs at 3.17 Å and none of the Fe1–Fe1 pairs at 3.33 Å", "energy_meV_per_magnetic_atom": 10.3}]}, "structure": {"cell": {"a": 4.967, "b": 4.97, "c": 8.656, "alpha": 75.23, "beta": 89.34, "gamma": 79.89}, "sites": [["Fe", "2i", 0.2934, 0.846, 0.6006], ["Fe", "2i", 0.3301, 0.6174, 0.1313], ["Al", "1a", 0, 0, 0], ["Al", "2i", 0.0458, 0.8253, 0.3228], ["Al", "2i", 0.1569, 0.5322, 0.87], ["Al", "2i", 0.1938, 0.2704, 0.3733], ["Al", "2i", 0.4359, 0.3279, 0.6284], ["Al", "2i", 0.4841, 0.1127, 0.1249]], "relaxed_in": "r²SCAN", "starting_structure": "a guess, made by putting other elements into another crystal's structure, and relaxing or resizing it with learned potentials"}, "ground_state": {"method": "r²SCAN", "program": "dft", "energy_above_hull_meV_per_atom": 24}, "notes_on_the_results": {"notes": ["By their coarse meshes of k-points, the list's energies can be several meV off.", "The magnetic order is undecided, since the lowest states are too close to rank with confidence. One of them has opposed spins and no net moment, and the values are for another.", "This is the lowest state found from 38 collinear starts. The list's distances and energies, per Fe, are from rougher runs with fewer k-points, on the structure relaxed from parallel spins. With the two compared states relaxed and with the full k-points, the best other state lies 0.9 meV per Fe higher. The list leaves out further states, from +18.5 up.", "The minority spin has a gap of 0.35 eV, with the Fermi level within 0.05 eV of its lower edge."]}}